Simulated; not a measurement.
{"material": "amorphous SiO₂/largely crystalline HfO₂ with an oxide layer of 75% Pm and 25% W", "family": "dipole layers between amorphous silica and largely crystalline hafnia", "design": {"dopant": "W", "codopant": "Pm", "share": 75}, "added_cations_1e14_per_cm2": {"Pm": 5.44, "W": 1.81}, "method": "Learned potentials made this structure. NEP89 quenched the two films, and PET-MAD relaxed them, and then, with every mass set to 25 u, melted the middle of the stack at 5000 K, held it at 3200 K for 4.5 ps, cooled it to 1400 K in 9 ps and then to 100 K, and relaxed it. r²SCAN in our DFT code at 500 eV (PAW, Γ point, dipole correction) then relaxed it for up to 12 steps, towards 0.12 eV/Å. Atoms tagged 0 stayed where the potentials put them, and those tagged 2 moved as one body. The undoped stacks' and crystalline oxides' values were calculated beforehand in our DFT code, with the same PAW files. A threshold shift is the vacuum step of a blank, which is the same stack with a layer of HfO₂, less this stack's. The learned potential is poor for open 4f shells, so it melted La in place of Pm, and only the DFT relaxation tells the two apart. There Pm is trivalent, with its 4f electrons held in the core, so their levels are left out of the gap.", "check_against_measurements": "This method missed its check: for six elements, differences between mean shifts were 0.32 V off, where 0.25 was allowed and predicting no change gives 0.44. That supports a large change's direction, and not its size. The other quantities are unchecked. No measured shift was compared for Pm. No measured shift was compared for W.", "limits": "There is no silicon channel, gate metal or fixed charge, and the layer was put at the interface by hand. The potentials have no explicit long-range electrostatics. PET-MAD's energies favour large dipoles more than r²SCAN's do, so it probably exaggerates differences between layers. The slab's free faces can set its gap. The melt's height is fixed by an assumed volume for each oxide, which the added thickness mostly repeats.", "note": "This is one small glass. Its step scatters from glass to glass by 0.6 to 1.2 V, depending on the layer, so only the mean of many is a prediction. A state's shares are as our DFT code divides it among the atoms, and another division would give other shares.", "caution": "Some of these results are doubtful; see the notes after them.", "zero_of_the_shifts": "The blank only adds HfO₂ to HfO₂, which should shift nothing, yet its vacuum step lies 0.26 ± 0.05 V from that of the stack with no layer, for an unknown cause. So the zero of these shifts is unsure by about that much, and those from the blank were mostly more negative than the measured ones.", "threshold_shift_of_all_cells_V": {"mean": -0.418, "standard_error": 0.075, "cells": 128, "mean_from_the_stack_with_no_layer": -0.153}, "r2SCAN": {"vacuum_step_hafnia_less_silica_eV": -2.471, "slab_gap_eV": 3.128, "highest_filled_state_shares": {"Si": 0.04, "O": 0.96, "Hf": 0.0, "Pm": 0.0, "W": 0.0}, "lowest_empty_state_shares": {"Si": 0.0, "O": 0.48, "Hf": 0.52, "Pm": 0.0, "W": 0.0}, "threshold_shift_V": 0.871, "largest_force_left_eV_per_angstrom": 0.641, "dopants": {"Pm": {"effective_coordination_number": 5.6, "oxygen_bond_angstrom": 2.394, "share_of_its_oxygens_on_Si": 0.19, "share_of_its_oxygens_on_Hf": 0.54}, "W": {"effective_coordination_number": 4.36, "oxygen_bond_angstrom": 1.828, "share_of_its_oxygens_on_Si": 0.1, "share_of_its_oxygens_on_Hf": 0.2}}, "Si_O_Si_bridges": 46, "oxygens_on_one_Si": 4, "O_O_bonds": 0}, "structure_from_the_learned_potentials": {"cell_angstrom": [10.5, 10.5, 30.0], "elements": "Si Si Si Si O Si O O O O O O O O Si O Si O O O O Si Si O Si O Si Si O Si O Si O O Si O O Si Si O Si O O O Si O Si O O O O O O O O Si O O O Si O O O O O O Si O O O Si O O O O Hf Hf Hf O O Hf O Hf O Hf O O Hf O O Hf Hf O O Hf Hf O O Hf Hf O O O O Hf O O Hf O Hf O O Hf O O O O O O O Hf O O O O Hf Hf O O O O O Hf Hf O O O O O O O O Hf Hf Pm O O O Pm Pm O Pm O O O O O W O O W O O Pm O Pm O", "tags": "10110101010010101001100110010000001010010001110011011111001011010101111012222222211112211112212111111122111221212121221211121121221112221212222211111111111111111111111", "positions_angstrom": [[6.578, 0.975, 13.325], [0.029, 0.477, 6.347], [5.02, 1.453, 10.875], [1.979, 1.66, 10.239], [0.359, 4.674, 5.708], [9.812, 2.779, 11.091], [9.82, 3.483, 7.73], [9.456, 1.362, 11.791], [0.684, 6.24, 7.918], [10.091, 5.871, 15.341], [0.181, 1.954, 5.696], [3.672, 9.9, 7.999], [9.809, 7.573, 10.149], [10.15, 7.222, 5.719], [4.774, 3.913, 9.654], [7.643, 7.976, 5.797], [10.239, 6.265, 9.246], [6.54, 6.491, 7.595], [8.519, 3.264, 5.427], [5.256, 0.036, 10.111], [0.708, 9.592, 9.44], [5.299, 6.483, 8.607], [2.772, 0.63, 7.398], [2.375, 2.946, 12.68], [8.665, 10.474, 11.532], [7.267, 3.893, 7.649], [9.726, 9.904, 8.868], [3.095, 4.341, 12.281], [4.418, 3.445, 8.098], [9.18, 8.419, 6.223], [9.658, 9.838, 5.548], [4.358, 3.107, 6.528], [4.987, 6.878, 5.516], [2.139, 1.494, 8.626], [0.381, 5.274, 11.959], [1.559, 10.446, 6.556], [1.156, 8.372, 11.81], [0.732, 6.16, 6.288], [6.57, 6.749, 6.007], [5.242, 8.006, 9.213], [3.713, 6.039, 6.179], [9.44, 8.628, 7.842], [3.912, 6.239, 7.783], [5.778, 2.741, 10.237], [4.376, 9.356, 9.373], [4.265, 4.551, 13.388], [8.556, 4.02, 8.604], [9.779, 0.637, 7.792], [5.239, 1.524, 12.519], [9.952, 6.503, 12.528], [2.232, 6.563, 5.786], [0.75, 2.68, 10.371], [5.617, 5.305, 9.635], [9.242, 9.137, 12.251], [8.66, 3.206, 10.023], [10.116, 7.892, 11.72], [7.074, 5.351, 5.356], [8.817, 5.601, 8.927], [9.965, 3.927, 12.282], [9.993, 3.36, 6.119], [0.52, 5.366, 10.347], [3.514, 1.884, 10.608], [3.708, 4.437, 5.831], [1.654, 0.439, 11.275], [3.584, 1.677, 6.439], [1.873, 5.423, 12.515], [7.146, 3.866, 6.025], [3.589, 4.367, 10.704], [3.163, 8.948, 10.356], [8.595, 10.212, 9.944], [1.692, 9.433, 10.73], [5.812, 2.971, 5.794], [3.756, 4.628, 18.135], [0.692, 6.657, 24.591], [7.696, 6.656, 24.584], [4.195, 0.038, 23.113], [5.944, 2.702, 24.214], [7.695, 0.039, 23.115], [5.945, 4.173, 22.821], [9.447, 6.701, 22.628], [9.444, 2.702, 24.22], [9.441, 4.127, 20.043], [2.331, 4.341, 19.808], [0.105, 7.853, 19.96], [6.94, 7.941, 21.0], [5.946, 6.7, 22.628], [9.446, 4.173, 22.83], [4.49, 2.758, 17.767], [6.158, 10.466, 14.518], [4.072, 4.989, 20.972], [8.064, 3.548, 18.609], [7.695, 5.287, 23.111], [7.691, 3.85, 24.641], [5.118, 3.276, 15.93], [0.695, 5.289, 23.116], [4.996, 5.695, 19.317], [5.243, 7.663, 20.226], [7.206, 5.936, 15.655], [0.764, 2.065, 17.303], [2.361, 0.935, 20.367], [5.924, 9.364, 16.665], [1.112, 4.17, 18.115], [2.442, 1.453, 22.631], [2.444, 9.426, 22.83], [9.84, 2.165, 20.651], [9.616, 1.908, 18.676], [8.724, 8.752, 16.866], [0.693, 0.04, 23.117], [5.947, 1.45, 22.631], [6.109, 1.167, 20.462], [2.441, 6.704, 22.633], [4.294, 0.251, 20.973], [4.195, 5.288, 23.112], [2.404, 5.412, 15.644], [4.196, 6.654, 24.586], [5.626, 1.09, 18.506], [9.444, 9.424, 22.825], [4.196, 3.847, 24.639], [2.498, 9.251, 19.865], [5.946, 9.422, 22.824], [7.615, 7.128, 17.239], [7.28, 10.112, 20.899], [7.682, 2.362, 20.372], [0.694, 1.407, 24.592], [1.219, 2.807, 20.579], [9.419, 6.146, 19.999], [2.445, 2.701, 24.217], [1.618, 0.674, 18.519], [7.693, 9.098, 24.641], [0.692, 9.099, 24.642], [0.906, 5.574, 20.907], [0.509, 0.384, 21.049], [1.925, 7.522, 20.68], [2.444, 7.952, 24.218], [4.195, 9.096, 24.64], [0.695, 3.85, 24.644], [6.111, 4.017, 18.808], [7.695, 1.407, 24.59], [8.63, 5.542, 18.12], [4.194, 1.405, 24.586], [2.445, 4.174, 22.828], [9.444, 1.453, 22.634], [5.945, 7.95, 24.214], [9.444, 7.951, 24.214], [0.412, 9.141, 17.864], [4.818, 7.785, 14.394], [7.581, 1.988, 14.048], [10.325, 0.553, 16.407], [4.461, 9.113, 18.564], [8.554, 4.101, 14.888], [7.662, 5.952, 21.035], [7.94, 0.466, 16.273], [3.583, 10.404, 14.352], [7.994, 2.83, 16.764], [2.954, 6.588, 19.348], [5.631, 6.872, 17.723], [0.751, 6.788, 17.512], [0.861, 5.312, 16.475], [3.498, 2.537, 19.633], [2.804, 2.178, 16.748], [4.628, 9.285, 15.271], [7.953, 7.74, 19.322], [3.353, 8.914, 16.546], [3.49, 2.264, 14.441], [7.194, 0.126, 12.101], [4.832, 5.568, 15.477], [0.182, 3.504, 15.9]]}, "structure_after_r2SCAN": {"cell_angstrom": [10.5, 10.5, 30.0], "elements": "Si Si Si Si O Si O O O O O O O O Si O Si O O O O Si Si O Si O Si Si O Si O Si O O Si O O Si Si O Si O O O Si O Si O O O O O O O O Si O O O Si O O O O O O Si O O O Si O O O O Hf Hf Hf O O Hf O Hf O Hf O O Hf O O Hf Hf O O Hf Hf O O Hf Hf O O O O Hf O O Hf O Hf O O Hf O O O O O O O Hf O O O O Hf Hf O O O O O Hf Hf O O O O O O O O Hf Hf Pm O O O Pm Pm O Pm O O O O O W O O W O O Pm O Pm O", "tags": "10110101010010101001100110010000001010010001110011011111001011010101111012222222211112211112212111111122111221212121221211121121221112221212222211111111111111111111111", "positions_angstrom": [[6.274, 0.328, 13.228], [0.029, 0.477, 6.347], [5.022, 1.359, 10.794], [1.925, 1.686, 10.319], [0.359, 4.674, 5.708], [9.645, 2.687, 11.043], [9.82, 3.483, 7.73], [9.153, 1.354, 11.854], [0.684, 6.24, 7.918], [9.468, 5.089, 15.162], [0.181, 1.954, 5.696], [3.672, 9.9, 7.999], [9.843, 7.538, 10.155], [10.15, 7.222, 5.719], [4.785, 3.884, 9.63], [7.643, 7.976, 5.797], [10.249, 6.236, 9.245], [6.54, 6.491, 7.595], [8.519, 3.264, 5.427], [5.393, 0.023, 9.955], [0.71, 9.571, 9.441], [5.299, 6.483, 8.607], [2.772, 0.63, 7.398], [2.081, 2.718, 12.104], [8.592, 10.359, 11.538], [7.267, 3.893, 7.649], [9.726, 9.904, 8.868], [2.913, 4.114, 12.06], [4.418, 3.445, 8.098], [9.18, 8.419, 6.223], [9.658, 9.838, 5.548], [4.358, 3.107, 6.528], [4.987, 6.878, 5.516], [2.139, 1.494, 8.626], [0.283, 5.174, 11.941], [1.559, 10.446, 6.556], [1.243, 8.297, 11.764], [0.732, 6.16, 6.288], [6.57, 6.749, 6.007], [5.242, 7.992, 9.213], [3.713, 6.039, 6.179], [9.44, 8.628, 7.842], [3.912, 6.239, 7.783], [5.754, 2.745, 10.345], [4.414, 9.365, 9.338], [3.998, 3.998, 13.251], [8.556, 4.02, 8.604], [9.779, 0.637, 7.792], [5.077, 1.138, 12.453], [9.994, 6.475, 12.535], [2.232, 6.563, 5.786], [0.468, 2.428, 10.186], [5.601, 5.294, 9.641], [9.368, 9.129, 12.252], [8.506, 3.195, 10.002], [10.192, 7.85, 11.71], [7.074, 5.351, 5.356], [8.817, 5.601, 8.927], [9.859, 3.839, 12.218], [9.993, 3.36, 6.119], [0.481, 5.278, 10.334], [3.544, 1.734, 10.45], [3.708, 4.437, 5.831], [1.622, 0.395, 11.328], [3.584, 1.677, 6.439], [1.797, 5.237, 12.488], [7.146, 3.866, 6.025], [3.502, 4.318, 10.562], [3.228, 9.034, 10.378], [8.596, 10.179, 9.943], [1.718, 9.424, 10.71], [5.812, 2.971, 5.794], [2.983, 3.887, 17.811], [-0.145, 5.901, 24.278], [6.859, 5.901, 24.271], [3.358, -0.718, 22.801], [5.108, 1.947, 23.901], [6.858, -0.716, 22.802], [5.108, 3.417, 22.508], [8.61, 5.946, 22.316], [8.607, 1.946, 23.908], [8.642, 3.345, 19.786], [1.549, 3.573, 19.533], [-0.621, 6.965, 19.332], [6.094, 7.189, 20.711], [5.109, 5.945, 22.315], [8.609, 3.417, 22.517], [3.673, 2.003, 17.418], [5.809, 9.67, 14.27], [3.29, 4.195, 20.676], [7.242, 2.84, 18.364], [6.858, 4.532, 22.798], [6.854, 3.094, 24.328], [4.392, 2.616, 15.663], [-0.142, 4.534, 22.804], [4.19, 4.954, 19.009], [4.412, 6.93, 19.911], [6.495, 5.17, 15.482], [0.024, 1.261, 16.934], [1.559, 0.149, 20.01], [5.414, 8.665, 16.49], [0.351, 3.547, 17.803], [1.605, 0.698, 22.318], [1.607, 8.67, 22.517], [9.048, 1.345, 20.296], [8.898, 1.135, 18.326], [8.171, 7.952, 16.663], [-0.144, -0.716, 22.804], [5.11, 0.694, 22.318], [5.26, 0.452, 20.162], [1.604, 5.948, 22.32], [3.466, -0.52, 20.667], [3.358, 4.533, 22.8], [1.816, 4.18, 15.149], [3.36, 5.899, 24.274], [4.714, 0.275, 18.23], [8.607, 8.669, 22.512], [3.359, 3.092, 24.326], [1.763, 8.43, 19.465], [5.109, 8.666, 22.511], [6.886, 6.466, 17.001], [6.395, 9.368, 20.584], [6.906, 1.532, 20.017], [-0.143, 0.652, 24.279], [0.411, 2.019, 20.239], [8.614, 5.354, 19.76], [1.608, 1.946, 23.904], [0.906, -0.138, 18.163], [6.856, 8.343, 24.329], [-0.145, 8.344, 24.329], [0.058, 4.829, 20.642], [-0.29, -0.421, 20.726], [1.102, 6.772, 20.31], [1.607, 7.196, 23.905], [3.358, 8.341, 24.328], [-0.142, 3.094, 24.331], [5.294, 3.255, 18.566], [6.858, 0.651, 24.278], [7.849, 4.823, 17.886], [3.357, 0.65, 24.273], [1.608, 3.419, 22.515], [8.607, 0.697, 22.322], [5.108, 7.195, 23.901], [8.607, 7.195, 23.902], [-0.122, 8.305, 17.375], [4.157, 7.176, 14.259], [7.262, 1.222, 14.115], [9.682, -0.278, 16.052], [3.8, 8.455, 18.296], [7.903, 3.369, 14.82], [6.8, 5.175, 20.729], [7.39, -0.267, 16.072], [3.282, 10.042, 14.201], [7.222, 2.076, 16.58], [2.126, 5.729, 19.112], [4.843, 6.163, 17.438], [0.709, 6.145, 16.776], [0.371, 4.525, 16.114], [2.678, 1.785, 19.303], [2.052, 1.445, 16.347], [4.136, 8.73, 15.066], [7.118, 7.009, 19.07], [2.789, 8.456, 16.3], [2.883, 1.84, 14.095], [7.08, -0.321, 12.003], [4.193, 4.938, 15.314], [-0.525, 2.687, 15.591]]}, "notes_on_the_results": {"known_limit": "Where our DFT code holds a lanthanide's 4f shell in the core, it uses pslibrary's PAW files with an added f projector. That projector was set by agreement with VASP, so a repeat in VASP isn't wholly independent. "}, "run_times": ["melt and quench of 2 cells with the learned potential PET-MAD, 64 runs (167 atoms): 3,200 to 5,192 s each on 4 vCPUs (AMD EPYC, Intel Xeon).", "r²SCAN relaxation in our DFT code, 128 runs (167 atoms): 168 to 844 s each on 16 vCPUs (AMD EPYC, Intel Xeon).", "HSE06 single point in our DFT code, 4 runs (167 atoms): 476 to 1,114 s each on 16 vCPUs (AMD EPYC, Intel Xeon)."]}